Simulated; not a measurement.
{"formula": "Zn8Se7S", "space_group": "F-43m", "property": "core-level binding energy in X-ray photoemission", "of": {"line": "Zn 2p3/2"}, "method": {"name": "HSE06 without the valence electrons' spin–orbit coupling, with a core electron taken out of one atom in a supercell of 64 atoms, and the valence electrons relaxed (ΔSCF)", "program": "dft", "known_error": "In our tests without moments, this calculation in HSE06 put 15 measured lines of elements past Ti too low by 0.4 to 2.8 eV, so only differences between one element's crystals should be set against measurements."}, "notes": ["The hole leaves the supercell charged. The DFT code adds 0.29 eV for its periodic images, with the electrons' permittivity of 6.3 that it gives in r²SCAN.", "Counted from the valence band's top, an energy tells as much of that top as of the atom's charge, and a spectrum that is counted from the Fermi level would lie higher.", "The sites of Zn are numbered as the structure lists them, and a value without a site is the mean over its atoms.", "The energies are the calculation's own, with no measured line to set their scale. In the supercell, the DFT code's search for a lower state of the electrons was off. Satellites, vibrations and surfaces are left out.", "The remaining notes are on the crystal's structure and ground state.", "The gap in r²SCAN is typically 20 to 30% too narrow, by our tests."], "structure": {"cell": {"a": 11.264}, "sites": [["Zn", "16e", 0.1252, 0.1252, 0.1252], ["Zn", "16e", 0.6216, 0.6216, 0.6216], ["Se", "4a", 0, 0, 0], ["Se", "24g", 0.5006, 0.25, 0.25], ["S", "4b", 0.5, 0.5, 0.5]], "relaxed_in": "r²SCAN", "starting_structure": "an ordered model of a disordered alloy, made by putting other elements into a structure from the Materials Project or the Crystallography Open Database and relaxing it with the learned potential PET-OMat"}, "values": {"binding_energy_from_the_valence_band_top_eV": 1018.18, "binding_energy_from_the_valence_band_top_by_site_eV": {"Zn1": 1018.13, "Zn2": 1018.24}, "counted_from": "the valence band's top"}, "ground_state": {"method": "r²SCAN", "program": "dft", "energy_above_hull_meV_per_atom": 5, "magnetic_order": "none"}, "notes_on_the_results": {"notes": ["The same calculation in plain r²SCAN gives a mean of 1023.83 eV. Part of that difference is the core's own, and alike in all of the element's crystals."]}, "run_times": {"this_property": ["HSE06 single point (16 atoms, 32 k-points): 41 s on 16 vCPUs (AMD EPYC).", "r²SCAN DFPT permittivity and Born charges with their ground state (16 atoms, 4×4×4 k-mesh, further k-points of its own for the field's response): 31 s on 16 vCPUs (AMD EPYC).", "pydefect, image-charge correction: 2 s on 4 vCPUs (AMD EPYC).", "HSE06 ΔSCF core-level binding energy from a ground state and a spin-polarised core-hole run, 2 runs (64 atoms, 2×2×2 k-mesh): 31 to 33 min each on 32 vCPUs (Intel Xeon).", "r²SCAN single point (16 atoms, 32 k-points): 14 s on 4 vCPUs (Intel Xeon).", "r²SCAN ΔSCF core-level binding energy from a ground state and a spin-polarised core-hole run, 2 runs (64 atoms, 2×2×2 k-mesh): 98 s to 1.9 min each on 16 vCPUs (AMD EPYC).", "Together these used 35 vCPU-hours."]}}